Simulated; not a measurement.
{"formula": "MnSn2S4", "space_group": "Cmmm", "property": "relaxed structure and formation energy", "method": {"name": "r²SCAN", "program": "dft", "known_error": "On magnetic metals in our tests, it missed measured formation enthalpies by 0.08 eV per atom and volumes by 2% on average. Its competing phases and elements may have used any of our builds. Put on one zero, their energies agreed within 0.13 meV per atom in nine of ten, but about one magnetic run in fifty ended in another state."}, "notes": ["A learned potential took the relaxation's first steps, and DFT finished it. No distortion of lower symmetry was looked for, except any that an order of spins or orbitals brings, so the crystal may be unstable against one.", "The values with spin–orbit coupling rest on a further run, with no atom moved and the spins started along c. All the others leave it out.", "The hull is built from a list of measured and predicted phases of these elements, in the same method. Most of those were relaxed by a learned potential and then loosely by DFT, which in a few left the potential's cell as it was.", "In our tests the cohesive energies of 22 transition metals missed by 0.4 eV per atom on average, and a compound carries its elements' errors in proportion.", "The states at the Fermi level are averaged over about 0.1 eV.", "A label such as S1 counts that element's sites, in the structure's order.", "Our list of phases has no other structure of this formula, so none was compared.", "Without a U, r²SCAN can turn an insulating sulfide or selenide with moments into a metal, as r²SCAN did GaV₄S₈ in our tests, though most such metals had no gap in HSE06 either.", "r²SCAN can give a metal moments that are too large, or that the real one lacks, and can choose the wrong order."], "structure": {"cell": {"a": 7.906, "b": 10.501, "c": 3.793}, "sites": [["Mn", "2a", 0, 0, 0], ["Sn", "4f", 0.25, 0.25, 0.5], ["S", "4h", 0.218, 0, 0.5], ["S", "4i", 0, 0.2473, 0]], "relaxed_in": "r²SCAN", "before_relaxation": {"source": "a calculated one from the Alexandria database", "space_group": "Cmmm", "cell": {"a": 8.218, "b": 10.822, "c": 3.739}, "sites": [["Mn", "2a", 0, 0, 0], ["Sn", "4f", 0.25, 0.25, 0.5], ["S", "4h", 0.1974, 0, 0.5], ["S", "4i", 0, 0.2263, 0]]}}, "values": {"formation_energy_eV_per_atom": -0.546, "energy_above_hull_meV_per_atom": 125, "cohesive_energy_eV_per_atom": 3.63, "band_gap_eV": 0.0, "states_at_fermi_level_per_eV_per_atom": 0.45, "unenhanced_sommerfeld_coefficient_mJ_per_K2_per_mol_of_atoms": 1.07, "density_g_per_cm3": 4.44, "volume_Å3_per_atom": 22.49, "magnetic_order": "antiferromagnetic", "kind_of_order_is_decided_in_this_method": true, "net_moment_μB_per_formula_unit": 0.0, "formation_energy_with_spin_orbit_eV_per_atom": -0.54, "band_gap_with_spin_orbit_eV": 0.0, "states_at_fermi_level_with_spin_orbit_per_eV_per_atom": 0.45, "dimensions_of_bonding": 3, "is_polar": false, "nearest_neighbours_Å": {"Mn–S": 2.56, "Sn–S": 2.64}, "neighbours": {"Mn": "6 S (4 at 2.56 and 2 at 2.60 Å) [MnS₆ octahedron, angles 85 to 95°]", "Sn": "6 S (2 at 2.64 and 4 at 2.74 Å) [SnS₆ octahedron, angles 85 to 95°]", "S1": "2 Mn at 2.56 Å and 2 Sn at 2.64 Å", "S2": "1 Mn at 2.60 Å and 4 Sn at 2.74 Å"}, "shortest_distances_of_other_pairs_Å": {"Mn–Mn": 3.79, "Sn–Sn": 3.79, "Mn–Sn": 3.79}, "lowest_mixture_of_other_formulas": [{"formula": "Sn2S3", "space_group": "Pnma", "share_of_atoms": 0.714, "formation_energy_eV_per_atom": -0.491, "structure_is_from": "the Materials Project"}, {"formula": "MnS", "space_group": "F-43m", "share_of_atoms": 0.286, "formation_energy_eV_per_atom": -1.12, "structure_is_from": "the Materials Project"}], "energy_above_that_mixture_meV_per_atom": 125}, "notes_on_the_results": {"notes": ["Through its 6 S, Mn shares edges with 2 Mn and 8 Sn. Through its 6 S, Sn shares edges with 4 Mn and 4 Sn, and corners with 6 Sn (Sn–S–Sn 169 to 179°).", "The formation energy is relative to antiferromagnetic δ-Mn (lower in r²SCAN than its usual form), grey Sn and orthorhombic S₈.", "The MnS in the mixture lies 45 meV per atom below its usual form, which is in space group Fm-3m (COD 9008675)."]}, "run_times": {"relaxation_and_ground_state": ["The learned potential PET-OMat, first guess at the structure, which DFT may not use (7 atoms): 7 s on 4 vCPUs (AMD EPYC).", "r²SCAN single point, 5 runs (7 atoms, spin-polarised): from 11 s (64 k-points) to 16 s (384 k-points, light settings) on 4 vCPUs (AMD EPYC), summing to 65 s.", "r²SCAN single point, 12 runs (spin-polarised): from 6 s (14 atoms, 144 k-points, light settings) to 21 s (28 atoms, 96 k-points, light settings) on 16 vCPUs (AMD EPYC), summing to 2.3 min.", "r²SCAN relaxation, 3 runs (spin-polarised): from 16 s (7 atoms, 240 k-points, 10 steps) to 42 s (14 atoms, 320 k-points, 7 steps) on 16 vCPUs (AMD EPYC), summing to 82 s.", "r²SCAN single point with band energies (14 atoms, 320 k-points, bands at 140 k-points, spin-polarised): 23 s on 16 vCPUs (AMD EPYC).", "r²SCAN single point with density of states (14 atoms, 64 k-points, 512-point k-mesh for the density of states, spin-polarised): 21 s on 16 vCPUs (AMD EPYC).", "r²SCAN+SOC single point with density of states (14 atoms, 64 k-points, 512-point k-mesh for the density of states): 40 s on 16 vCPUs (AMD EPYC).", "Together these used 85 vCPU-minutes."]}}